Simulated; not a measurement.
{"formula": "Ba3Sc2O5Te", "space_group": "P4/mmm", "property": "large polarons", "method": {"name": "r²SCAN, by Fröhlich's model and Feynman's solution of it, from the band masses, the Born charges and the vibrations at Γ", "program": "dft", "known_error": "In our tests on six simple semiconductors and halides, the electrons' coupling lay within 20% of the value that follows from measurements in five (listed by Devreese, arXiv:cond-mat/0004497) and was half of it in CuCl (whose measured phonon we took from memory), and holes, edges of d or f bands and compounds of Pb, Bi or Po weren't tested."}, "notes": ["Spin–orbit coupling is left out. Where an edge is made of the levels of Te, other than s levels, it can change that carrier's mass severalfold, and the other values change with the mass.", "Masses are in electron masses, at the polar phonons' energy from each band edge, and α is the Fröhlich coupling. The model leaves out short-range forces, which can trap a carrier whatever its α.", "The remaining notes are on the crystal's structure and ground state.", "The gap in r²SCAN is typically 20 to 30% too narrow, by our tests.", "With spin–orbit coupling a gap in r²SCAN is usually too narrow, so it needn't be nearer the real one than the gap without."], "values": {"electron_frohlich_coupling": null, "electron_polaron_binding_meV": null, "electron_polaron_mass_m_e": null, "hole_frohlich_coupling": null, "hole_polaron_binding_meV": null, "hole_polaron_mass_m_e": null, "mean_longitudinal_polar_phonon_meV": 46}, "structure": {"cell": {"a": 4.211, "c": 11.828}, "sites": [["Ba", "1a", 0, 0, 0], ["Ba", "2g", 0, 0, 0.3321], ["Sc", "2h", 0.5, 0.5, 0.1663], ["O", "1c", 0.5, 0.5, 0], ["O", "4i", 0, 0.5, 0.1886], ["Te", "1d", 0.5, 0.5, 0.5]], "relaxed_in": "r²SCAN", "starting_structure": "a calculated one, made by putting other elements into a structure from the Materials Project or the Crystallography Open Database and relaxing it with the learned potential PET-OMat"}, "ground_state": {"method": "r²SCAN", "program": "dft", "energy_above_hull_meV_per_atom": 0, "magnetic_order": "none"}, "notes_on_the_results": {"notes": ["ε∞ is 4.89 and ε₀ is 22.3, and 1/ε∞ − 1/ε₀, as a mean over directions, is 0.160. The longitudinal polar modes that screen most lie between 12 and 63 meV. One mean stands for them only roughly.", "Electrons, at M: the conductivity mass is 0.59, and α uses ⟨√m⟩² = 0.62. Summed over the polar modes, α is 2.26, and with a mean phonon of 46 meV the length √(ħ/2mω) is 11.6 Å. The polaron is bound by 107 meV, and its mass is 0.95. None of these numbers for the electrons counts as a value, since in r²SCAN another valley at Γ, or a flat stretch of the band, lies within 0.05 eV of their edge, and the model leaves that out.", "Holes, at Γ: their bands are flat in some direction, so they have no mass, and the model doesn't apply."]}, "run_times": {"this_property": ["r²SCAN DFPT Γ-point phonons, permittivity and Born charges with their ground state (11 atoms, 100 k-points, further k-points of its own for the field's response): 67 s on 16 vCPUs (Intel Xeon).", "r²SCAN single point with band energies, 6 runs (11 atoms, 50 k-points): from 7 s (bands at 3 k-points) to 21 s (bands at 49 k-points) on 4 vCPUs (Intel Xeon), summing to 81 s.", "Together these used 23 vCPU-minutes."]}}